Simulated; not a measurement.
{"molecule": "GaH2(OtBu)", "what": "The cross section and rate for the ionisation of (tert-butoxo)dihydridogallium by electrons, with its polarisability, in the gas", "formula": "C4H11GaO", "ligands": {"OtBu": "tert-butoxo"}, "about": "Each species is calculated as one molecule in vacuum, in its lowest form found. Molecules are chosen to fill series, and some have never been made.", "series": ["The ions of MH2(OtBu), in the gas", "The ions of Ga(OtBu)X2, in the gas", "The ions of GaH2X, in the gas"], "method": {"structure": "The lowest form found of the neutral, a singlet, from starts that the learned potential OrbMol-v2 proposed. It was relaxed in ωB97X-D3(BJ), in PySCF.", "cross_section": "The binary-encounter-Bethe (BEB) model of Kim and Rudd (Phys. Rev. A 50, 3954), a formula with no fitted constant, on the binding and kinetic energies of Hartree–Fock orbitals from PySCF 2.15.1. Those are in def2-TZVP. The level with the largest share (96%) of the orbital that ωB97X-D3(BJ)'s ion lacks is moved to ωB97M-V's vertical ionisation energy, as is any that lies above that, and the others keep Hartree–Fock's energies, which are often too deep. The rates depend strongly on those levels, so they're rougher than the peak. It's the total over all the ions that a collision gives, but leaves out excitation followed by autoionisation. Orbitals of like energies are listed together. Atoms beyond Ne have that basis uncontracted, and SBKJC core potentials, after Huo and Kim (Chem. Phys. Lett. 319, 576). Ionisation from those cores is left out.", "on_G₀W₀'s_levels": "The same sum, on ωB97X-D3(BJ)'s orbitals in that basis, with their binding energies from PySCF's G₀W₀ (density-fitted, by analytic continuation), and with no level moved. Each estimates a band of the photoelectron spectrum, without spin–orbit coupling, though beyond about 20 eV a real band often breaks up into satellites. Levels that DFT puts deeper than 40 eV only keep DFT's energies, and are marked so. A level's make-up is Löwdin's, in the free atoms' orbitals.", "dipole_and_polarisability": "ωB97M-V without its VV10 term, in PySCF, with all electrons in x2c-TZVPPall and diffuse functions. The polarisability is the electronic part alone, from the dipole in small static fields."}, "checks_against_measurements": ["On 13 measured peak cross sections of main-group molecules (etchants, CO2 and halides of Si, Ga, Ge and Sn), BEB on Hartree–Fock's levels is off by a mean of 1.54 Å² (20.6%), and it misses the limits that were set beforehand (20% in values, 50% in their differences, and 85% of those with the right sign). Its mean signed error is -9.8%, and its largest is 3.71 Å². Its differences between related molecules are 38% off, and 10 of the 11 that are clearly not zero have the right sign. On those 13, BEB on G₀W₀'s levels is off by 22.7%, and misses the limits too. On 7 more (alcohols, oxides of nitrogen and C2H2), which are too few to judge, the two are off by 12.5% and 20.6%, or 16.1% and 19.5% with a rough value for SiMe4.", "The rates, and the cross sections away from the peak, aren't checked.", "On 240 measured photoelectron bands up to 20 eV, of 50 small closed-shell molecules with no metal (matched in order), G₀W₀ is off by a mean of 0.24 eV (1.6%) and at most 1.0 eV, which passes the limit of 3% that was set beforehand. On 58 measured first bands of closed shells, many with heavy atoms, G₀W₀ is off by a mean of 0.15 eV (1.3%) and at most 0.5 eV, which passes the limit of 3% that was set beforehand. Radicals' aren't checked.", "On 16 measured polarisabilities (of hydrides, halides, three metallocenes and OsO4), ωB97M-V is off by a mean of 0.31 Å³ (3.6%), which passes the limit of 6% that was set beforehand, as do its trends. It had no case like this one, so this counts as unchecked."], "doubts": ["Some of these results are doubtful; see the notes after them."], "vertical_ionisation_energy_eV": {"ωB97M-V": 9.78, "PBE0-D3(BJ)": 9.6, "r²SCAN-D4": 9.39, "B2GP-PLYP-D3(BJ)": 9.92, "CCSD(T)": 9.94}, "Hartree–Fock_orbitals_[binding_eV,kinetic_eV,electrons]": [[11.2, 43.9, 2], [11.4, 51.8, 2, "moved to the ionisation energy"], [12.0, 30.5, 2], [13.5, 37.8, 6], [13.9, 28.5, 2], [14.9, 28.2, 4], [15.6, 25.5, 2], [16.7, 30.6, 4], [17.4, 34.1, 2], [20.4, 43.3, 2], [25.3, 34.9, 4], [28.5, 52.2, 2], [32.0, 344.7, 10], [35.8, 84.1, 2], [123.2, 166.7, 6], [179.1, 88.6, 2], [305.5, 435.9, 8], [558.4, 794.4, 2]], "BEB_cross_section_Å²": {"10 eV": 0.0215, "12 eV": 0.298, "15 eV": 1.45, "20 eV": 4.79, "30 eV": 9.85, "50 eV": 14.3, "70 eV": 15.4, "100 eV": 15.2, "200 eV": 12.4, "500 eV": 7.55, "1000 eV": 4.68}, "its_peak": {"eV": 79, "Å²": 15.5}, "BEB_rate_coefficient_for_Maxwellian_electrons_m³_per_s": {"kT = 2 eV": {"value": 2.4e-16, "with_the_methods'_highest_and_lowest_ionisation_energies": [2.3e-16, 2.6e-16]}, "kT = 3 eV": {"value": 2.2e-15, "with_the_methods'_highest_and_lowest_ionisation_energies": [2.2e-15, 2.4e-15]}, "kT = 5 eV": {"value": 1.7e-14, "with_the_methods'_highest_and_lowest_ionisation_energies": [1.7e-14, 1.7e-14]}, "kT = 10 eV": {"value": 9.7e-14, "with_the_methods'_highest_and_lowest_ionisation_energies": [9.6e-14, 9.8e-14]}}, "on_G₀W₀'s_levels": {"G₀W₀_levels_[binding_eV,kinetic_eV,electrons,make-up]": [[10.1, 54.9, 4, "54% O 2p, 23% C 2p"], [11.5, 29.6, 2, "50% H 1s, 29% Ga 4p"], [12.5, 37.1, 4, "54% C 2p, 28% H 1s"], [12.8, 40.7, 2, "33% C 2p, 29% H 1s"], [13.2, 29.2, 2, "57% C 2p, 41% H 1s"], [14.0, 28.9, 4, "54% C 2p, 34% H 1s"], [14.7, 26.7, 2, "36% C 2p, 36% H 1s"], [15.5, 30.3, 4, "59% C 2p, 23% H 1s"], [16.1, 33.7, 2, "41% C 2p, 21% H 1s"], [18.4, 46.3, 2, "22% O 2p, 21% C 2p"], [22.4, 35.9, 4, "47% C 2s, 32% H 1s"], [24.7, 145.3, 2, "32% C 2s, 30% Ga 3d"], [26.4, 270.0, 2, "74% Ga 3d"], [26.4, 343.5, 8, "97% Ga 3d"], [30.1, 73.6, 2, "58% O 2s"], [105.3, 165.6, 6, "100% Ga 3p", "DFT's"], [156.2, 87.9, 2, "99% Ga 3s", "DFT's"], [279.6, 435.5, 8, "99% C 1s", "DFT's"], [522.2, 793.8, 2, "100% O 1s", "DFT's"]], "BEB_cross_section_Å²": {"12 eV": 0.391, "15 eV": 1.99, "20 eV": 5.86, "30 eV": 11.4, "50 eV": 16.0, "70 eV": 17.1, "100 eV": 16.8, "200 eV": 13.7, "500 eV": 8.3, "1000 eV": 5.15}, "its_peak": {"eV": 76, "Å²": 17.2}, "BEB_rate_coefficient_for_Maxwellian_electrons_m³_per_s": {"kT = 2 eV": 3e-16, "kT = 3 eV": 2.8e-15, "kT = 5 eV": 2e-14, "kT = 10 eV": 1.1e-13}, "agreement": "Its first level, at 10.12 eV, is 3% above ωB97M-V's vertical ionisation energy. Its peak is 11% above that on Hartree–Fock's levels, and its rate at kT = 3 eV is 26% above theirs."}, "in_ωB97M-V": {"dipole_moment_D": 1.16, "mean_polarisability_Å³": 12.5}, "atoms_in_ωB97X-D3(BJ)_Å": "Ga 0.000 0.000 0.000; H -1.145 0.117 1.049; H -0.155 -0.101 -1.552; C 2.919 -1.427 -0.733; C 2.863 -0.108 0.046; C 3.017 1.084 -0.904; C 3.956 -0.078 1.116; O 1.619 -0.012 0.745; H 3.892 -1.554 -1.233; H 2.768 -2.276 -0.048; H 2.136 -1.458 -1.508; H 2.234 1.070 -1.681; H 3.994 1.066 -1.412; H 2.936 2.027 -0.341; H 4.959 -0.148 0.664; H 3.894 0.858 1.693; H 3.825 -0.920 1.814", "notes_on_the_results": {"doubts": ["In r²SCAN-D4, GaH2(OtBu)⁺ at the neutral's structure slid away from the electronic state that it started in."]}, "run_times": ["ωB97X-D3(BJ) relaxations of a neutral species, with its vibrations, and its single points in four functionals and with spin–orbit coupling, and its ions at that structure, its Hartree–Fock orbitals and its dipole in small fields, in PySCF (17 atoms): 617 s on 8 vCPUs (AMD EPYC).", "ωB97X-D3(BJ) single points of a neutral and its cation, with the neutral's Hartree–Fock orbitals and G0W0 levels, in PySCF (17 atoms): 193 s on 4 vCPUs (AMD EPYC)."]}